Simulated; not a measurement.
{"formula": "C12H7CuF5N", "space_group": "P-1", "property": "effective masses", "method": {"name": "r²SCAN+rVV10 without spin–orbit coupling or phonons, as the bare bands' conductivity masses, averaged over each edge's carriers at 300 K", "program": "The DFT code and BoltzTraP2 26.3.1", "known_error": "We have no test on crystals of molecules, whose masses depend strongly on the functional, and whose real carriers often hop as small polarons."}, "notes": ["A carrier's mass is the harmonic mean over directions.", "The distance to the next band is the least at one k-point, among the states within 0.1 eV of the edge.", "Values are capped at 50 mₑ. A heavier mass is only rough, and the interpolation's noise can make it far too light.", "Coordinates of k are in the reciprocal axes of the conventional cell.", "The remaining notes are on the crystal's structure and ground state.", "r²SCAN+rVV10 puts Cu's and Ag's filled d levels too high, so such a compound's gap is typically 0.6 to 1.1 eV too narrow, and can close."], "values": {"electron_mass_mₑ": 2.9, "electron_masses_by_direction_mₑ": {"at 11° from b": 1.7, "at 16° from [10−1]": 3.3, "at 31° from [101]": 8.3}, "electron_density_of_states_mass_mₑ": 2.7, "effective_density_of_conduction_states_at_300_K_per_cm3": 1.1e+20, "conduction_bottom_at": "zone-boundary point k = (0.5, 0, −0.5)", "distance_to_the_next_conduction_band_eV": 0.17, "hole_mass_mₑ": 2.5, "hole_masses_by_direction_mₑ": {"along b": 0.86, "at 2° from the normal to the bc plane": "over 50", "normal to the ab plane": "over 50"}, "hole_density_of_states_mass_mₑ": 5.9, "effective_density_of_valence_states_at_300_K_per_cm3": 3.6e+20, "valence_top_at": "zone-boundary point k = (0.5, 0, 0)", "distance_to_the_next_valence_band_eV": 0.52}, "structure": {"cell": {"a": 5.876, "b": 6.99, "c": 13.216, "alpha": 91.57, "beta": 91.72, "gamma": 94.38}, "sites": [["N", "2i", 0.0771, 0.2134, 0.3624], ["H", "2i", 0.1471, 0.9321, 0.8659], ["H", "2i", 0.123, 0.1967, 0.0001], ["H", "2i", 0.2385, 0.9148, 0.6846], ["H", "2i", 0.408, 0.2779, 0.0354], ["H", "2i", 0.4026, 0.3387, 0.3942], ["H", "2i", 0.3201, 0.0308, 0.0358], ["H", "2i", 0.5229, 0.3233, 0.2165], ["Cu", "2i", 0.0102, 0.7639, 0.5031], ["C", "2i", 0.0188, 0.8729, 0.8108], ["C", "2i", 0.0271, 0.3876, 0.8029], ["C", "2i", 0.0665, 0.3635, 0.7007], ["C", "2i", 0.0725, 0.8619, 0.7099], ["C", "2i", 0.0893, 0.7276, 0.3689], ["C", "2i", 0.182, 0.6809, 0.1613], ["C", "2i", 0.1989, 0.1914, 0.1595], ["C", "2i", 0.2662, 0.1749, 0.0517], ["C", "2i", 0.2867, 0.278, 0.3344], ["C", "2i", 0.2956, 0.7931, 0.3292], ["C", "2i", 0.3447, 0.7723, 0.2277], ["C", "2i", 0.3527, 0.2682, 0.235], ["F", "2i", 0.1842, 0.477, 0.8672], ["F", "2i", 0.2274, 0.6568, 0.0632], ["F", "2i", 0.272, 0.4369, 0.6695], ["F", "2i", 0.4603, 0.8851, 0.3902], ["F", "2i", 0.4547, 0.1594, 0.8084]], "relaxed_in": "r²SCAN+rVV10", "starting_structure": "a measured one from the Crystallography Open Database"}, "ground_state": {"method": "r²SCAN+rVV10", "program": "dft", "energy_above_hull_meV_per_atom": 388, "magnetic_order": "none"}, "notes_on_the_results": {"notes": ["The valence band comes within 0.02 eV of its top at the zone-boundary point k = (0.5, 0, −0.5) too.", "Holes, whose edge lies at the zone-boundary point k = (0.5, 0, 0): 0.86 mₑ along b, 79 at 2° from the normal to the bc plane and 1200 normal to the ab plane, with a harmonic mean of 2.54. Their band comes within 0.02 eV of that edge at the zone-boundary point k = (0.5, 0, −0.5), where the gap counts as direct. Their density-of-states mass, with all bands and valleys, is 5.86 mₑ. At the edge's own wavevector, the next band lies 0.59 eV lower. Among the states within 0.1 eV of the edge, that vertical distance falls to about 0.52 eV.", "The remaining notes are on the crystal's structure and ground state.", "Its volume ends 7% smaller than in the measured structure from which it began. The calculation leaves out thermal and zero-point expansion."]}, "run_times": {"this_property": ["r²SCAN+rVV10 single point with band energies, 6 runs (52 atoms, 24 k-points): from 6 s (bands at 1 k-point) to 47 s (bands at 320 k-points) on 16 vCPUs, summing to 3.4 min.", "BoltzTraP2, band interpolation and Boltzmann transport (52 atoms, 3 bands, 586 irreducible k-points): 7 s on 4 vCPUs (AMD EPYC).", "Together these used 55 vCPU-minutes."]}}